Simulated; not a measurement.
{"series": "dissociative adsorption, as the crystal changes (reaction: Ga(C₂H₅)₃(g) → Ga(C₂H₅)₂* + C₂H₅*; face: (110); cover of the other sites: none; site: two bonded surface atoms)", "what_changes": "the crystal", "about": "These values are gathered from the members' own records, and the series may have further members that aren't given here. A pair of members is compared in the methods that have both. The methods disagree on it if two put it in opposite orders, each by more than any stated margin, and it's otherwise too close to tell if one is within that margin. Signs are counted likewise. A percentage is null where the mean size is within the margin. Agreement between methods doesn't show that they're right.", "quantities": [{"quantity": "the adsorption energy, in eV", "methods_and_checks": ["Plane-wave PAW DFT on slabs in VASP 6.6.1, with no zero-point terms. A learned potential proposed the structures, r²SCAN+rVV10 converged them, and any other method is a single point on those. This sort of step missed our check against measurements. Against 3 measured activation energies of hydrides' and HCl's sticking on Si(001) and Ge(001), with zero-point terms added and the lowest of our mechanisms for each, r²SCAN+rVV10 was off by 0.33 eV on average (98% of their mean size), and too low in each. On the same structures the error was 0.26 eV (77%) in HSE06-D3(BJ), 0.21 eV (62%) in rev-vdW-DF2, 0.19 eV (57%) in RPBE. An apparent activation energy of sticking is only a rough measure of the saddle's energy from the gas. These checks, and any counts of repeated searches, are from calculations in our DFT code, another code. On our DFT code's structures for 81 cases, VASP's barriers and energies differed from that code's by a mean 0.016 eV in r²SCAN+rVV10 (1.4% of their mean size), by 0.009 eV or less in HSE06-D3(BJ) and RPBE (under 1%), and by 0.031 eV in rev-vdW-DF2 (3%). In the 38 quickest of 64 cases that were repeated whole, r²SCAN+rVV10's values differed by a median 0.013 eV (1%). But three of those searches ended with another path or site, and had values up to fourfold, or 1.5 eV, apart. RPBE has no dispersion term, so can put a state that dispersion binds, as it does a large adsorbed molecule, far too high. The methods' agreement is therefore also counted without it."], "members": [{"member": "GaP, at two bonded surface atoms (bare Ga and bare P)", "note": "In its lowest product a fragment is also bonded to a further atom of the surface, and other members may have missed such a form.", "r²SCAN+rVV10": -1.51, "HSE06-D3(BJ)": -1.68, "rev-vdW-DF2": -1.31, "RPBE": 0.15}, {"member": "InP, at two bonded surface atoms (bare In and bare P)", "note": "Its own record lists a doubt.", "r²SCAN+rVV10": -1.56, "HSE06-D3(BJ)": -1.69, "rev-vdW-DF2": -1.34, "RPBE": 0.06}], "agreement": {"margin": 0.03, "all methods but RPBE": {"on_each_member's_sign": {"agree": 2, "disagree": 0}, "on_each_pair's_order": {"agree": 0, "disagree": 0, "too_close_to_tell": 1}}, "all methods": {"on_each_member's_sign": {"agree": 0, "disagree": 2}, "on_each_pair's_order": {"agree": 0, "disagree": 0, "too_close_to_tell": 1}}, "HSE06-D3(BJ) against r²SCAN+rVV10": {"on_each_member's_sign": {"agree": 2, "disagree": 0}, "on_each_pair's_order": {"agree": 0, "disagree": 0, "too_close_to_tell": 1}, "mean_difference": -0.15, "mean_absolute_difference_as_percent_of_the_mean_size": 9.8, "mean_absolute_difference_in_changes_between_members_as_percent_of_their_mean_size": 80.0}, "rev-vdW-DF2 against r²SCAN+rVV10": {"on_each_member's_sign": {"agree": 2, "disagree": 0}, "on_each_pair's_order": {"agree": 0, "disagree": 0, "too_close_to_tell": 1}, "mean_difference": 0.21, "mean_absolute_difference_as_percent_of_the_mean_size": 13.7, "mean_absolute_difference_in_changes_between_members_as_percent_of_their_mean_size": 40.0}, "RPBE against r²SCAN+rVV10": {"on_each_member's_sign": {"agree": 0, "disagree": 2}, "on_each_pair's_order": {"agree": 1, "disagree": 0}, "mean_difference": 1.64, "mean_absolute_difference_as_percent_of_the_mean_size": 106.8, "mean_absolute_difference_in_changes_between_members_as_percent_of_their_mean_size": 80.0}}}, {"quantity": "the reaction energy, in eV", "methods_and_checks": ["Plane-wave PAW DFT on slabs in VASP 6.6.1, with no zero-point terms. A learned potential proposed the structures, r²SCAN+rVV10 converged them, and any other method is a single point on those. This sort of step missed our check against measurements. Against 3 measured activation energies of hydrides' and HCl's sticking on Si(001) and Ge(001), with zero-point terms added and the lowest of our mechanisms for each, r²SCAN+rVV10 was off by 0.33 eV on average (98% of their mean size), and too low in each. On the same structures the error was 0.26 eV (77%) in HSE06-D3(BJ), 0.21 eV (62%) in rev-vdW-DF2, 0.19 eV (57%) in RPBE. An apparent activation energy of sticking is only a rough measure of the saddle's energy from the gas. These checks, and any counts of repeated searches, are from calculations in our DFT code, another code. On our DFT code's structures for 81 cases, VASP's barriers and energies differed from that code's by a mean 0.016 eV in r²SCAN+rVV10 (1.4% of their mean size), by 0.009 eV or less in HSE06-D3(BJ) and RPBE (under 1%), and by 0.031 eV in rev-vdW-DF2 (3%). In the 38 quickest of 64 cases that were repeated whole, r²SCAN+rVV10's values differed by a median 0.013 eV (1%). But three of those searches ended with another path or site, and had values up to fourfold, or 1.5 eV, apart. RPBE has no dispersion term, so can put a state that dispersion binds, as it does a large adsorbed molecule, far too high. The methods' agreement is therefore also counted without it."], "members": [{"member": "GaP, at two bonded surface atoms (bare Ga and bare P)", "note": "In its lowest product a fragment is also bonded to a further atom of the surface, and other members may have missed such a form.", "r²SCAN+rVV10": -1.99, "HSE06-D3(BJ)": -2.2, "rev-vdW-DF2": -1.77, "RPBE": -0.35}, {"member": "InP, at two bonded surface atoms (bare In and bare P)", "note": "Its own record lists a doubt. In RPBE another of its products lies lower.", "r²SCAN+rVV10": -1.65, "HSE06-D3(BJ)": -1.87, "rev-vdW-DF2": -1.45, "RPBE": -0.1}], "agreement": {"margin": 0.03, "all methods but RPBE": {"on_each_member's_sign": {"agree": 2, "disagree": 0}, "on_each_pair's_order": {"agree": 1, "disagree": 0}}, "all methods": {"on_each_member's_sign": {"agree": 2, "disagree": 0}, "on_each_pair's_order": {"agree": 1, "disagree": 0}}, "HSE06-D3(BJ) against r²SCAN+rVV10": {"on_each_member's_sign": {"agree": 2, "disagree": 0}, "on_each_pair's_order": {"agree": 1, "disagree": 0}, "mean_difference": -0.215, "mean_absolute_difference_as_percent_of_the_mean_size": 11.8, "mean_absolute_difference_in_changes_between_members_as_percent_of_their_mean_size": 2.9}, "rev-vdW-DF2 against r²SCAN+rVV10": {"on_each_member's_sign": {"agree": 2, "disagree": 0}, "on_each_pair's_order": {"agree": 1, "disagree": 0}, "mean_difference": 0.21, "mean_absolute_difference_as_percent_of_the_mean_size": 11.5, "mean_absolute_difference_in_changes_between_members_as_percent_of_their_mean_size": 5.9}, "RPBE against r²SCAN+rVV10": {"on_each_member's_sign": {"agree": 2, "disagree": 0}, "on_each_pair's_order": {"agree": 1, "disagree": 0}, "mean_difference": 1.59, "mean_absolute_difference_as_percent_of_the_mean_size": 87.6, "mean_absolute_difference_in_changes_between_members_as_percent_of_their_mean_size": 26.5}}}]}